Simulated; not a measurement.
{"formula": "Sb2XeF12", "space_group": "P2_1", "property": "relaxed structure and formation energy", "method": {"name": "r²SCAN+rVV10", "program": "dft", "known_error": "On crystals of molecules or chains in our tests, it missed measured formation enthalpies by 0.07 eV per atom and volumes by 3% on average; but in 131 F-rich crystals, r²SCAN+rVV10, mostly without a U, made every volume smaller than the measured one, by 6% on average. Its competing phases and elements may have used any of our builds. Put on one zero, their energies agreed within 0.13 meV per atom in nine of ten, but about one magnetic run in fifty ended in another state."}, "notes": ["A learned potential took the relaxation's first steps, and DFT finished it. No distortion of lower symmetry was looked for, except any that an order of spins or orbitals brings, so the crystal may be unstable against one.", "The values with spin–orbit coupling rest on a further run, with no atom moved. All the others leave it out.", "The hull is built from a list of measured and predicted phases of these elements, in the same method. Most of those were relaxed by a learned potential and then loosely by DFT, which in a few left the potential's cell as it was.", "The cohesive energy is relative to free atoms, and not to free molecules.", "A label such as Sb1 counts that element's sites, in the structure's order.", "Our list of phases has no other structure of this formula, so none was compared.", "In a crystal of molecules, the gap in r²SCAN+rVV10 was typically 35 to 45% narrower than by G₀W₀ in our tests.", "With spin–orbit coupling a gap in r²SCAN+rVV10 is usually too narrow, so it needn't be nearer the real one than the gap without."], "values": {"formation_energy_eV_per_atom": -2.111, "energy_above_hull_meV_per_atom": 1, "cohesive_energy_eV_per_atom": 3.19, "band_gap_eV": 3.38, "gap_is_direct": false, "least_direct_gap_eV": 3.41, "density_g_per_cm3": 4.07, "volume_Å3_per_atom": 16.39, "magnetic_order": "none", "formation_energy_with_spin_orbit_eV_per_atom": -2.11, "band_gap_with_spin_orbit_eV": 3.18, "least_direct_gap_with_spin_orbit_eV": 3.2, "dimensions_of_bonding": 0, "is_polar": true, "nearest_neighbours_Å": {"Sb–F": 1.86, "Xe–F": 1.9}, "neighbours": {"Sb1 and Sb2": "6 F at 1.86 to 2.09 Å", "Xe": "2 F at 1.90 and 2.28 Å (179° apart)", "F1": "1 Sb at 1.97 Å and 1 Xe at 2.28 Å (Sb–F–Xe 149°)", "F2, F4, F5, F6, F7, F8, F9, F10 and F11": "1 Sb at 1.86 to 1.88 Å", "F3": "2 Sb at 2.01 and 2.09 Å (144° apart)", "F12": "1 Xe at 1.90 Å"}, "shortest_distances_of_other_pairs_Å": {"Sb–Sb": 3.9}, "lowest_mixture_of_other_formulas": [{"formula": "SbXeF7", "space_group": "P2_1/c", "share_of_atoms": 0.6, "formation_energy_eV_per_atom": -1.894, "structure_is_from": "the Materials Project"}, {"formula": "SbF5", "space_group": "I4/m", "share_of_atoms": 0.4, "formation_energy_eV_per_atom": -2.438, "structure_is_by_analogy": true}], "energy_above_that_mixture_meV_per_atom": 1}, "measured": ["Measured at 100 K: a = 7.225 Å, b = 9.392 Å, c = 8.069 Å and β = 106.73° (Inorganic Chemistry, 2010; COD 4316544). The relaxed volume is 6.2% smaller. In the measured cell, the relaxed fractional coordinates put every atom within 0.29 Å of its measured place.", "Measured: density 3.69 g/cm³ (298 K).", "Measured: density 3.69 g/cm³ (monoclinic)."], "structure": {"cell": {"a": 7.091, "b": 9.098, "c": 8.034, "beta": 108.47}, "sites": [["Sb", "2a", 0.0499, 0, 0.1363], ["Sb", "2a", 0.3098, 0.2599, 0.6982], ["Xe", "2a", 0.3228, 0.7695, 0.7057], ["F", "2a", 0.0798, 0.6105, 0.7196], ["F", "2a", 0.133, 0.3614, 0.51], ["F", "2a", 0.1352, 0.3372, 0.8458], ["F", "2a", 0.1533, 0.5633, 0.0594], ["F", "2a", 0.1498, 0.8738, 0.0019], ["F", "2a", 0.1357, 0.0991, 0.6511], ["F", "2a", 0.2153, 0.9256, 0.3485], ["F", "2a", 0.2154, 0.1602, 0.1416], ["F", "2a", 0.4498, 0.4354, 0.7746], ["F", "2a", 0.4572, 0.1674, 0.9066], ["F", "2a", 0.4682, 0.1933, 0.5671], ["F", "2a", 0.4793, 0.405, 0.3102]], "relaxed_in": "r²SCAN+rVV10", "before_relaxation": {"source": "a measured one from the Crystallography Open Database", "space_group": "P2_1", "cell": {"a": 7.225, "b": 9.392, "c": 8.069, "beta": 106.73}, "sites": [["Sb", "2a", 0.0486, 0, 0.1419], ["Sb", "2a", 0.3091, 0.2653, 0.6961], ["Xe", "2a", 0.3198, 0.7709, 0.7078], ["F", "2a", 0.0775, 0.6085, 0.7186], ["F", "2a", 0.126, 0.3419, 0.5062], ["F", "2a", 0.1338, 0.3442, 0.8367], ["F", "2a", 0.1461, 0.5591, 0.0484], ["F", "2a", 0.1485, 0.8762, 0.0103], ["F", "2a", 0.1621, 0.0999, 0.676], ["F", "2a", 0.2065, 0.9271, 0.348], ["F", "2a", 0.2114, 0.1508, 0.1377], ["F", "2a", 0.428, 0.4424, 0.7401], ["F", "2a", 0.4649, 0.199, 0.9082], ["F", "2a", 0.4658, 0.1965, 0.5688], ["F", "2a", 0.4863, 0.4033, 0.2998]]}}, "notes_on_the_results": {"notes": ["Its volume ends 6% smaller than in the measured structure from which it began. The calculation leaves out thermal and zero-point expansion.", "Through its 6 F, each Sb shares a corner with 1 Sb (Sb–F–Sb 144°). That count leaves out Xe.", "The strongest bonds, judged by their lengths, form separate Sb₂XeF₁₂ groups, and the shortest contact between those is F–F at 2.78 Å.", "The formation energy is relative to rhombohedral Sb, Xe atoms and F₂ molecules.", "No moments survive from a start with parallel spins.", "The band gap is indirect, from the zone-boundary point k = (0, 0.5, 0.5) to the zone-boundary point k = (0.5, 0, −0.5). The least direct gap lies at the zone-boundary point k = (0.5, 0, −0.5). Here k is in the reciprocal axes of the conventional cell."]}, "run_times": {"relaxation_and_ground_state": ["The learned potential PET-MAD, first guess at the structure, which DFT may not use (30 atoms): 16 s on 4 vCPUs (AMD EPYC).", "r²SCAN+rVV10 single point (30 atoms, 20 k-points, spin-polarised): 16 s on 16 vCPUs (AMD EPYC).", "r²SCAN+rVV10 single point (30 atoms, 16 k-points): 25 s on 4 vCPUs (Intel Xeon).", "r²SCAN+rVV10 relaxation, 2 runs (30 atoms): 27 s (80 k-points, 2 steps) and 41 s (20 k-points, 11 steps) on 16 vCPUs.", "r²SCAN+rVV10 single point with band energies, 3 runs (30 atoms, 24 k-points): from 18 s (bands at 17 k-points) to 37 s (bands at 71 k-points) on 16 vCPUs, summing to 83 s.", "r²SCAN+rVV10+SOC single point with band energies, 2 runs (30 atoms, 16 k-points): 31 s (bands at 13 k-points) and 32 s (with a search for the band edges over many further k-points) on 16 vCPUs (AMD EPYC).", "Together these used 64 vCPU-minutes."]}}